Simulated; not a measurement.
{"formula": "CoRhTaO6", "space_group": "P4_2nm", "property": "relaxed structure and formation energy", "method": {"name": "r²SCAN+U (U = 2.3 eV on Co)", "program": "dft", "known_error": "On oxides and halides with a U in our tests, it missed measured formation enthalpies by 0.03 eV per atom and volumes by 1% on average. Its competing phases and elements may have used any of our builds. Put on one zero, their energies agreed within 0.13 meV per atom in nine of ten, but about one magnetic run in fifty ended in another state."}, "notes": ["A learned potential took the relaxation's first steps, and DFT finished it. No distortion of lower symmetry was looked for, except any that an order of spins or orbitals brings, so the crystal may be unstable against one.", "The hull is built from a list of measured and predicted phases of these elements, in the same method. Most of those were relaxed by a learned potential and then loosely by DFT, which in a few left the potential's cell as it was.", "The energies of the metals with a U, and of O₂, F₂ and Cl₂, each have a shift that is fitted to measured formation enthalpies.", "A label such as O1 counts that element's sites, in the structure's order.", "Our list of phases has no other structure of this formula, so none was compared.", "The magnetic orders were compared without spin–orbit coupling, which is strong on Rh, and can change which is lowest.", "r²SCAN+U can choose the wrong magnetic order, or give one to a crystal that really has none."], "caution": "Some of these results are doubtful; see the notes after them.", "structure": {"cell": {"a": 4.562, "c": 8.93}, "sites": [["Co", "2a", 0, 0, 0], ["Rh", "2a", 0, 0, 0.3361], ["Ta", "2a", 0, 0, 0.6616], ["O", "4c", 0.1913, 0.1913, 0.1632], ["O", "4c", 0.1947, 0.1947, 0.8364], ["O", "4c", 0.2084, 0.2084, 0.5058]], "relaxed_in": "r²SCAN+U (U = 2.3 eV on Co)", "before_relaxation": {"source": "a calculated one from the Alexandria database", "space_group": "P4_2nm", "cell": {"a": 4.619, "c": 8.984}, "sites": [["Co", "2a", 0, 0, 0], ["Rh", "2a", 0, 0, 0.3368], ["Ta", "2a", 0, 0, 0.6614], ["O", "4c", 0.1911, 0.1911, 0.1629], ["O", "4c", 0.1927, 0.1927, 0.8361], ["O", "4c", 0.2105, 0.2105, 0.5071]]}}, "values": {"formation_energy_eV_per_atom": -1.856, "energy_above_hull_meV_per_atom": 78, "band_gap_eV": 0.0, "states_at_fermi_level_per_eV_per_atom": 0.06, "unenhanced_sommerfeld_coefficient_mJ_per_K2_per_mol_of_atoms": 0.15, "density_g_per_cm3": 7.84, "volume_Å3_per_atom": 10.33, "magnetic_order": "ferromagnetic", "kind_of_order_is_decided_in_this_method": false, "net_moment_μB_per_formula_unit": 1.0, "formation_energy_with_spin_orbit_eV_per_atom": -1.857, "band_gap_with_spin_orbit_eV": 0.0, "states_at_fermi_level_with_spin_orbit_per_eV_per_atom": 0.06, "dimensions_of_bonding": 3, "is_polar": true, "nearest_neighbours_Å": {"Co–O": 1.88, "Ta–O": 1.93, "Rh–O": 1.97}, "neighbours": {"Co": "6 O (2 at 1.88, 2 at 1.91 and 2 at 1.93 Å) [CoO₆ octahedron, angles 80 to 99°]", "Rh": "6 O (2 at 1.97, 2 at 1.98 and 2 at 2.03 Å) [RhO₆ octahedron, angles 77 to 100°]", "Ta": "6 O (2 at 1.93, 2 at 1.99 and 2 at 2.00 Å) [TaO₆ octahedron, angles 78 to 97°]", "O1": "1 Co at 1.91 Å, 1 Rh at 1.98 Å and 1 Ta at 1.99 Å", "O2": "1 Co at 1.93 Å, 1 Rh at 1.97 Å and 1 Ta at 2.00 Å", "O3": "1 Co at 1.88 Å, 1 Ta at 1.93 Å and 1 Rh at 2.03 Å"}, "shortest_distances_of_other_pairs_Å": {"Rh–Ta": 2.91, "Co–Rh": 3.0, "Co–Ta": 3.02}, "lowest_mixture_of_other_formulas": [{"formula": "Ta2O5", "space_group": "C2/c", "share_of_atoms": 0.389, "formation_energy_eV_per_atom": -3.196, "structure_is_by_analogy": true}, {"formula": "RhO2", "space_group": "P4_2/mnm", "share_of_atoms": 0.333, "formation_energy_eV_per_atom": -1.055, "structure_is_from": "the Materials Project"}, {"formula": "Co3O4", "space_group": "Fd-3m", "share_of_atoms": 0.259, "formation_energy_eV_per_atom": -1.309, "structure_is_from": "the Materials Project"}, {"formula": "O2", "share_of_atoms": 0.018}], "energy_above_that_mixture_meV_per_atom": 78}, "notes_on_the_results": {"notes": ["The values with spin–orbit coupling rest on a further run, with no atom moved and the spins started along c. All the others leave it out. The coupling's change in the states at the Fermi level is only rough, above all near a band's edge, since its tetrahedra aren't corrected for the bands' curvature.", "The states at the Fermi level are averaged over about 0.1 eV. Its bands overlap so little that this average may be what gives it most of them, so they and the Sommerfeld coefficient are only rough.", "Through its 6 O, Co shares edges with 1 Rh and 1 Ta, and corners with 4 Rh and 4 Ta. Through its 6 O, Rh shares edges with 1 Co and 1 Ta, and corners with 4 Co and 4 Ta. Through its 6 O, Ta shares edges with 1 Co and 1 Rh, and corners with 4 Co and 4 Rh.", "The formation energy is relative to Co's fitted energy, fcc Rh, bcc Ta and O₂'s fitted energy.", "The magnetic order is undecided, since the orders that were compared may have ended in different structures or states.", "Occupations of the d shells' natural orbitals, out of 1 for each spin, with U = 2.3 eV on Co: Co, majority 0.99 × 3, 0.32 × 2 and minority 0.99, 0.97 × 2, 0.33 × 2.", "Any gap is under 0.05 eV, as the valence and conduction bands touch or nearly do.", "With spin–orbit coupling it has no gap, as the valence and conduction bands, of both spins together, touch. Without it there is none, as they touch.", "The crystal comes out as a metal with its U, which suits insulators: a U favours moments, and an order of charges or orbitals that would open a gap can be missed."]}, "run_times": {"relaxation_and_ground_state": ["The learned potential PET-OMat, first guess at the structure, which DFT may not use (18 atoms): 9 s on 4 vCPUs (AMD EPYC).", "r²SCAN+U single point, 10 runs (18 atoms): from 33 s (150 k-points, light settings) to 77 s (486 k-points) on 4 vCPUs (Intel Xeon), summing to 9.4 min.", "r²SCAN+U single point, 13 runs (spin-polarised): from 14 s (36 atoms, 75 k-points, light settings) to 2.5 min (72 atoms, 48 k-points, light settings) on 16 vCPUs, summing to 11 min.", "r²SCAN+U search for the lowest filling of the orbitals, 4 runs (18 atoms, 18 k-points, spin-polarised, light settings): 6.8 to 21 min each on 4 vCPUs (Intel Xeon), summing to 60 min.", "r²SCAN+U relaxation, 2 runs (18 atoms, 192 k-points): 24 s (8 steps) and 43 s (spin-polarised, 9 steps) on 16 vCPUs (Intel Xeon).", "r²SCAN+U single point, 18 runs: from 21 s (18 atoms, 75 k-points, spin-polarised) to 7.7 min (36 atoms, 72 k-points, spin-polarised, light settings) on 4 vCPUs (Intel Xeon), summing to 24 min.", "r²SCAN+U single point, 55 runs (spin-polarised): from 9 s (18 atoms, 150 k-points, light settings) to 11 min (72 atoms, 48 k-points, light settings) on 16 vCPUs (Intel Xeon), summing to 47 min.", "r²SCAN+U relaxation, 20 runs (spin-polarised): from 41 s (18 atoms, 192 k-points, 7 steps) to 22 min (36 atoms, 108 k-points, 12 steps) on 16 vCPUs (Intel Xeon), summing to 60 min.", "r²SCAN+U relaxation, 2 runs (18 atoms, 192 k-points): 68 s (5 steps) and 2.3 min (7 steps) on 4 vCPUs (Intel Xeon).", "r²SCAN+U single point, 5 runs (spin-polarised, light settings): from 34 s (36 atoms, 75 k-points) to 5.7 min (18 atoms, 150 k-points) on 16 vCPUs (Intel Xeon), summing to 9.7 min.", "r²SCAN+U single point, 2 runs (spin-polarised, light settings): 3.4 min (36 atoms, 75 k-points) and 3.9 min (18 atoms, 150 k-points) on 4 vCPUs (Intel Xeon).", "r²SCAN+U single point with band energies, 3 runs (18 atoms, 486 k-points, spin-polarised): from 3.7 min (bands at 9 k-points) to 6.3 min (bands at 183 k-points) on 4 vCPUs (Intel Xeon), summing to 16 min.", "r²SCAN+U single point with band energies (18 atoms, 486 k-points, bands at 566 k-points, spin-polarised): 7.9 min on 16 vCPUs (Intel Xeon).", "r²SCAN+U single point with density of states (18 atoms, 128 k-points, 1,024-point k-mesh for the density of states, spin-polarised): 6.2 min on 4 vCPUs (Intel Xeon).", "r²SCAN+U+SOC single point with density of states (18 atoms, 128 k-points, 1,024-point k-mesh for the density of states): 16 min on 16 vCPUs (Intel Xeon).", "r²SCAN+U+SOC single point with band energies (18 atoms, 128 k-points, bands at 18 k-points): 14 min on 4 vCPUs (Intel Xeon).", "Together these used 50 vCPU-hours."]}}